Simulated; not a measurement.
{"formula": "Hf2Ti3Fe2", "space_group": "C2/m", "property": "altermagnetism and spin splitting", "method": {"name": "r²SCAN", "program": "dft", "known_error": "Its classing of a given order agreed with a second analysis for all 137 antiferromagnets in our tests, so it is as sure as the calculated order and structure."}, "notes": ["The values leave out spin–orbit coupling.", "The remaining notes are on the crystal's structure and ground state.", "r²SCAN puts the magnetic metals Cr, Fe and Co too low in energy beside many of their compounds, so one that has been made can seem unstable, most of all where that element is among its competing phases.", "r²SCAN can give a metal moments that are too large, or that the real one lacks, and can choose the wrong order."], "structure": {"cell": {"a": 10.562, "b": 3.141, "c": 7.737, "beta": 114.92}, "sites": [["Hf", "4i", 0.3504, 0, 0.1937], ["Ti", "2a", 0, 0, 0], ["Ti", "4i", 0.1207, 0, 0.4388], ["Fe", "4i", 0.3336, 0, 0.7668]], "relaxed_in": "r²SCAN", "starting_structure": "a calculated one from the Alexandria database"}, "values": {"is_altermagnet": false, "largest_spin_moment_within_a_sphere_μB": 1.16}, "ground_state": {"method": "r²SCAN", "program": "dft", "energy_above_hull_meV_per_atom": 99, "magnetic_order": "antiferromagnetic"}, "notes_on_the_results": {"notes": ["In the calculated order, spins are parallel out to 3.14 Å, and opposed in all of the Fe–Fe pairs at 3.83 Å and in all at 4.06 Å. The real crystal's pattern can be another.", "It isn't an altermagnet, since a translation takes one spin's atoms to the other's, which makes the two spins' bands the same at every k-point. None of the orders that were searched is one."]}}